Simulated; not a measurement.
{"formula": "C4H6CoO6", "space_group": "P2_1/c", "property": "phonon spectrum", "method": {"name": "harmonic phonons by finite displacements in r²SCAN+U+rVV10", "program": "The DFT code for the forces and phonopy 4.13 for the interpolation, with our own scripts for the force constants and sums", "known_error": "In our tests of r²SCAN on magnetic insulators, mostly with a U, the highest optical frequency at Γ, without any longitudinal shift, was typically 1% from the measured one and at worst 35% (17 crystals), and the entropy, which lacks the spins' part, up to 22% too low (4)."}, "notes": ["The force constants are from frozen waves at 8 distinct wavevectors, on a superlattice that is at least 10 Å across.", "The LO–TO splitting is from Born charges and ε∞ found by perturbation theory with PBEsol+U, on the crystal as relaxed in PBEsol+U, with a U of 3.32 eV on Co, so the longitudinal modes and the highest frequency are less sure than the rest.", "The optical frequencies at Γ are without the shift of the longitudinal modes.", "The sums over the modes are given whether or not the crystal survives to each temperature, and leave out anharmonicity, thermal expansion and the spins' part.", "An instability between the calculated wavevectors could be missed, as could a weak one to a uniform strain.", "The Debye temperature is that of a Debye spectrum with the same mean frequency, and can lie far from the usual one, which rests on the sound waves.", "Wavevectors q are in the reciprocal axes of the conventional cell.", "The remaining notes are on the crystal's structure and ground state.", "In our tests on oxides, the gap in r²SCAN with a U missed measured ones by 0.5 eV on average, and was about as often too wide as too narrow.", "r²SCAN+U+rVV10 can choose the wrong magnetic order, or give one to a crystal that really has none."], "caution": "Some of these results are doubtful; see the notes after them.", "structure": {"cell": {"a": 5.045, "b": 6.822, "c": 9.13, "beta": 109.6}, "sites": [["Co", "2a", 0, 0, 0], ["H", "4e", 0.2199, -0.0061, 0.4122], ["H", "4e", 0.3447, 0.1882, 0.3231], ["H", "4e", 0.473, 0.2032, 0.0675], ["C", "4e", 0.0966, 0.6957, 0.2144], ["C", "4e", 0.203, 0.1512, 0.3871], ["O", "4e", 0.1959, 0.6125, 0.3453], ["O", "4e", 0.2386, 0.6855, 0.6655], ["O", "4e", 0.2709, 0.2401, 0.0282]], "relaxed_in": "r²SCAN+U+rVV10 (U = 2.3 eV on Co)", "starting_structure": "a measured one from the Crystallography Open Database"}, "values": {"has_imaginary_modes": false, "highest_frequency_cm-1": 3313, "optical_frequencies_at_gamma_cm-1": [89, 99, 101, 118, 119, 123, 133, 137, 144, 147, 159, 165, 180, 183, 189, 201, 204, 206, 216, 218, 218, 220, 231, 242, 245, 294, 297, 302, 311, 364, 365, 410, 433, 449, 455, 535, 537, 552, 557, 565, 565, 567, 570, 705, 708, 732, 741, 817, 841, 842, 855, 951, 951, 953, 958, 1018, 1018, 1019, 1022, 1056, 1061, 1066, 1073, 1258, 1260, 1261, 1271, 1307, 1311, 1311, 1330, 1396, 1407, 1407, 1412, 1429, 1434, 1434, 1439, 1476, 1479, 1484, 1487, 1552, 1582, 1588, 1659, 3022, 3022, 3024, 3025, 3082, 3082, 3082, 3083, 3150, 3163, 3173, 3190], "highest_longitudinal_frequency_at_gamma_cm-1": 3313, "frequencies_at_zone_boundary_cm-1": {"q = (0, 1/2, 1/2)": [41, 41, 75, 75, 101, 101, 115, 115, 126, 126, 147, 147, 150, 150, 172, 172, 181, 181, 203, 203, 214, 214, 220, 220, 227, 227, 234, 234, 296, 296, 310, 310, 364, 364, 434, 434, 445, 445, 544, 544, 549, 549, 566, 566, 569, 569, 719, 719, 725, 725, 829, 829, 856, 856, 953, 953, 953, 953, 1017, 1017, 1021, 1021, 1062, 1062, 1069, 1069, 1260, 1260, 1265, 1265, 1311, 1311, 1325, 1325, 1400, 1400, 1412, 1412, 1432, 1432, 1440, 1440, 1482, 1482, 1484, 1484, 1586, 1586, 1627, 1627, 3023, 3023, 3025, 3025, 3082, 3082, 3083, 3083, 3166, 3166, 3179, 3179], "q = (0, 1/2, 0)": [45, 45, 66, 66, 92, 92, 121, 121, 131, 131, 140, 140, 159, 159, 167, 167, 189, 189, 195, 195, 204, 204, 220, 220, 233, 233, 242, 242, 305, 305, 313, 313, 360, 360, 421, 421, 461, 461, 537, 537, 555, 555, 565, 565, 571, 571, 707, 707, 737, 737, 826, 826, 857, 857, 951, 951, 956, 956, 1017, 1017, 1021, 1021, 1058, 1058, 1072, 1072, 1259, 1259, 1267, 1267, 1307, 1307, 1325, 1325, 1401, 1401, 1413, 1413, 1432, 1432, 1438, 1438, 1478, 1478, 1486, 1486, 1572, 1572, 1635, 1635, 3023, 3023, 3025, 3025, 3082, 3082, 3083, 3083, 3156, 3156, 3183, 3183], "q = (1/2, 0, 0)": [52, 64, 90, 95, 99, 103, 123, 123, 125, 127, 128, 137, 139, 153, 180, 182, 189, 195, 197, 201, 204, 206, 206, 209, 231, 239, 246, 253, 287, 311, 318, 320, 356, 373, 428, 431, 439, 457, 524, 535, 553, 561, 571, 571, 574, 574, 694, 711, 735, 746, 812, 838, 844, 866, 948, 948, 951, 953, 1012, 1016, 1017, 1020, 1060, 1065, 1066, 1066, 1254, 1263, 1266, 1270, 1308, 1312, 1314, 1330, 1394, 1405, 1418, 1424, 1432, 1435, 1440, 1442, 1473, 1476, 1489, 1489, 1549, 1569, 1597, 1614, 3022, 3024, 3024, 3026, 3082, 3082, 3082, 3084, 3158, 3167, 3179, 3253], "q = (0, 0, 1/2)": [56, 56, 65, 65, 93, 93, 122, 122, 130, 130, 145, 145, 151, 151, 180, 180, 187, 187, 193, 193, 204, 204, 220, 220, 231, 231, 235, 235, 299, 299, 314, 314, 362, 362, 429, 429, 446, 446, 544, 544, 550, 550, 566, 566, 569, 569, 720, 720, 727, 727, 832, 832, 851, 851, 951, 951, 955, 955, 1018, 1018, 1021, 1021, 1061, 1061, 1073, 1073, 1259, 1259, 1267, 1267, 1314, 1314, 1324, 1324, 1402, 1402, 1409, 1409, 1433, 1433, 1439, 1439, 1482, 1482, 1485, 1485, 1568, 1568, 1653, 1653, 3023, 3023, 3025, 3025, 3082, 3082, 3083, 3083, 3162, 3162, 3192, 3192], "q = (1/2, 1/2, 1/2)": [57, 57, 98, 98, 98, 98, 121, 121, 128, 128, 136, 136, 160, 160, 176, 176, 189, 189, 190, 190, 201, 201, 213, 213, 233, 233, 238, 238, 308, 308, 317, 317, 363, 363, 435, 435, 443, 443, 541, 541, 550, 550, 571, 571, 573, 573, 718, 718, 722, 722, 822, 822, 862, 862, 948, 948, 952, 952, 1015, 1015, 1017, 1017, 1062, 1062, 1066, 1066, 1263, 1263, 1265, 1265, 1309, 1309, 1320, 1320, 1408, 1408, 1409, 1409, 1438, 1438, 1440, 1440, 1478, 1478, 1484, 1484, 1584, 1584, 1589, 1589, 3024, 3024, 3025, 3025, 3083, 3083, 3083, 3083, 3176, 3176, 3191, 3191], "q = (1/2, 0, 1/2)": [77, 77, 90, 90, 101, 101, 120, 120, 128, 128, 144, 144, 153, 153, 176, 176, 182, 182, 197, 197, 207, 207, 212, 212, 235, 235, 235, 235, 297, 297, 323, 323, 365, 365, 428, 428, 450, 450, 544, 544, 548, 548, 571, 571, 573, 573, 715, 715, 724, 724, 827, 827, 856, 856, 948, 948, 952, 952, 1014, 1014, 1019, 1019, 1063, 1063, 1066, 1066, 1260, 1260, 1267, 1267, 1310, 1310, 1320, 1320, 1406, 1406, 1409, 1409, 1437, 1437, 1443, 1443, 1479, 1479, 1482, 1482, 1576, 1576, 1595, 1595, 3024, 3024, 3025, 3025, 3082, 3082, 3083, 3083, 3168, 3168, 3206, 3206], "q = (1/2, 1/2, 0)": [81, 81, 96, 96, 100, 100, 114, 114, 125, 125, 129, 129, 157, 157, 167, 167, 183, 183, 201, 201, 205, 205, 218, 218, 227, 227, 245, 245, 304, 304, 319, 319, 365, 365, 437, 437, 444, 444, 529, 529, 557, 557, 572, 572, 573, 573, 703, 703, 740, 740, 816, 816, 864, 864, 949, 949, 952, 952, 1014, 1014, 1018, 1018, 1061, 1061, 1067, 1067, 1258, 1258, 1268, 1268, 1307, 1307, 1324, 1324, 1400, 1400, 1422, 1422, 1434, 1434, 1440, 1440, 1474, 1474, 1489, 1489, 1559, 1559, 1609, 1609, 3023, 3023, 3025, 3025, 3082, 3082, 3083, 3083, 3161, 3161, 3207, 3207]}, "dispersion_cm-1": {"(ζ, 0, 0)": {"ζ = 0": [0, 0, 0, 89, 99, 101, 118, 119, 123, 134, 137, 146, 147, 159, 165, 180, 183, "…", 3083, 3150, 3173, 3190, 3307], "ζ = 1/4*": [30, 38, 74, 95, 109, 113, 116, 120, 123, 126, 138, 148, 153, 161, 164, "…", 3083, 3164, 3165, 3177, 3281], "ζ = 1/2": [52, 64, 90, 95, 99, 103, 123, 123, 125, 127, 128, 137, 139, 153, 180, "…", 3084, 3158, 3167, 3179, 3253]}, "(0, ζ, 0)": {"ζ = 0": [0, 0, 0, 89, 99, 101, 118, 119, 123, 133, 137, 144, 147, 165, 167, 181, 183, "…", 3083, 3150, 3163, 3173, 3190], "ζ = 1/4*": [24, 24, 46, 70, 102, 104, 114, 124, 128, 135, 136, 145, 152, 156, 167, "…", 3083, 3152, 3160, 3177, 3188], "ζ = 1/2": [45, 45, 66, 66, 92, 92, 121, 121, 131, 131, 140, 140, 159, 159, 167, 167, 189, 189, 195, 195, 204, 204, 220, 220, 233, 233, 241, 241, 305, 305, "…", 3025, 3025, 3082, 3082, 3083, 3083, 3156, 3156, 3183, 3183]}, "(0, 0, ζ)": {"ζ = 0": [0, 0, 0, 89, 99, 101, 118, 119, 123, 135, 137, 145, 147, 159, 165, 180, 183, "…", 3083, 3150, 3173, 3190, 3208], "ζ = 1/4*": [30, 34, 48, 80, 100, 104, 111, 116, 129, 136, 137, 145, 150, 158, 170, "…", 3083, 3154, 3170, 3189, 3202], "ζ = 1/2": [56, 56, 65, 65, 93, 93, 122, 122, 130, 130, 145, 145, 151, 151, 180, 180, 187, 187, 193, 193, 204, 204, 220, 220, 231, 231, 235, 235, 299, 299, "…", 3025, 3025, 3082, 3082, 3083, 3083, 3162, 3162, 3192, 3192]}}, "density_of_states": {"bin_width_cm-1": 200, "percent_of_modes": [19, 14, 12, 4, 8, 8, 8, 14, 2, 0, 0, 0, 0, 0, 0, 11, 1]}, "mean_frequency_cm-1": 1002, "mean_frequency_by_element_cm-1": {"Co": 213, "H": 1694, "C": 897, "O": 511}, "debye_temperature_of_the_mean_frequency_K": 1922, "widest_gap_cm-1": 1363, "branch_groups": [{"branches": 28, "range_cm-1": [0, 257], "kinetic_energy_percent": {"O": 56, "C": 21, "Co": 14}}, {"branches": 4, "range_cm-1": [286, 331], "kinetic_energy_percent": {"O": 56, "Co": 29, "C": 12}}, {"branches": 2, "range_cm-1": [356, 374], "kinetic_energy_percent": {"O": 62, "Co": 29}}, {"branches": 4, "range_cm-1": [410, 462], "kinetic_energy_percent": {"O": 87}}, {"branches": 8, "range_cm-1": [524, 574], "kinetic_energy_percent": {"O": 50, "C": 31, "H": 19}}, {"branches": 4, "range_cm-1": [694, 746], "kinetic_energy_percent": {"O": 50, "C": 35, "H": 15}}, {"branches": 4, "range_cm-1": [812, 872], "kinetic_energy_percent": {"H": 79, "C": 12}}, {"branches": 4, "range_cm-1": [948, 958], "kinetic_energy_percent": {"O": 51, "C": 32, "H": 16}}, {"branches": 4, "range_cm-1": [1012, 1022], "kinetic_energy_percent": {"C": 55, "H": 39}}, {"branches": 4, "range_cm-1": [1056, 1080], "kinetic_energy_percent": {"C": 53, "O": 39}}, {"branches": 4, "range_cm-1": [1254, 1273], "kinetic_energy_percent": {"H": 93}}, {"branches": 4, "range_cm-1": [1307, 1331], "kinetic_energy_percent": {"H": 85, "C": 10}}, {"branches": 8, "range_cm-1": [1394, 1444], "kinetic_energy_percent": {"H": 63, "C": 22, "O": 14}}, {"branches": 4, "range_cm-1": [1473, 1490], "kinetic_energy_percent": {"H": 47, "C": 38, "O": 15}}, {"branches": 4, "range_cm-1": [1549, 1659], "kinetic_energy_percent": {"C": 70, "O": 26}}, {"branches": 4, "range_cm-1": [3022, 3026], "kinetic_energy_percent": {"H": 95}}, {"branches": 4, "range_cm-1": [3082, 3084], "kinetic_energy_percent": {"H": 91}}, {"branches": 4, "range_cm-1": [3150, 3313], "kinetic_energy_percent": {"H": 93}}], "zero_point_energy_meV_per_atom": 186.3, "vibrational_free_energy_meV_per_atom": {"50 K": 186, "100 K": 185, "200 K": 179, "298 K": 169, "600 K": 117, "1000 K": 8}, "vibrational_entropy_J_per_K_mol_atoms": {"50 K": 0.9, "100 K": 3.3, "200 K": 7.9, "298 K": 11.7, "600 K": 21.3, "1000 K": 30.8}, "isochoric_heat_capacity_J_per_K_mol_atoms": {"50 K": 2.0, "100 K": 4.9, "200 K": 8.4, "298 K": 11.0, "600 K": 16.6, "1000 K": 20.2}, "isochoric_specific_heat_at_298_K_J_per_g_K": 0.895, "mean_on_site_force_constant_N_per_m": {"Co": 210, "H": 230, "C": 842, "O": 451}, "rms_displacement_along_one_axis_at_298_K_Å": null, "rms_displacement_along_one_axis_at_0_K_Å": null, "rms_displacement_by_axis_at_298_K_Å": null}, "ground_state": {"method": "r²SCAN+U+rVV10", "program": "dft", "energy_above_hull_meV_per_atom": 152, "magnetic_order": "antiferromagnetic"}, "notes_on_the_results": {"notes": ["No mode is imaginary at the wavevectors that were calculated. Between them the interpolation dips to 6i cm⁻¹ in a few modes, which is probably its own error.", "The zone's boundary is listed only where a wave doubles the cell. The softest mode there has 47% of its kinetic energy on O, 36% on Co and 15% on C.", "The displacements are unsettled and may be far off, and the sums at 50 to 200 K are less sure than the rest, since they rest on the longest waves, which the interpolation makes too soft.", "The forces are those of its calculated antiferromagnetic order at 0 K.", "The dispersion's lines are in the reciprocal axes of the conventional cell, and run from Γ up to the wave that doubles the primitive cell. A point with * is interpolated, which is least sure for the lowest branches, and can make a real mode imaginary. At ζ = 0 the longitudinal modes have their shift for that direction. Here the interpolation may well make the lowest modes too soft. Only the lowest and the highest modes are listed, and … stands for the rest.", "The remaining notes are on the crystal's structure and ground state.", "The crystal's relaxation moved far from the starting structure.", "Its volume ends 13% smaller and its cell's b ends 13% shorter than in the measured structure from which it began. The calculation leaves out thermal and zero-point expansion."]}, "run_times": {"this_property": ["r²SCAN+U+rVV10 single point, 240 runs (spin-polarised): from 15 s (34 atoms, 32 k-points) to 83 s (68 atoms, 16 k-points) on 16 vCPUs (AMD EPYC), summing to 3.1 h.", "PBEsol+U single point, 2 runs (34 atoms, 36 k-points, spin-polarised): 9 to 12 s each on 16 vCPUs (AMD EPYC).", "PBEsol+U search for the lowest filling of the orbitals (34 atoms, 12 k-points, spin-polarised, light settings): 51 s on 4 vCPUs (AMD EPYC).", "PBEsol+U relaxation, 3 runs (34 atoms, spin-polarised): from 11 s (24 k-points, 2 steps) to 46 s (36 k-points, 15 steps) on 16 vCPUs (AMD EPYC), summing to 89 s.", "PBEsol+U single point with band energies, 2 runs (34 atoms, 126 k-points, spin-polarised): 24 s (bands at 31 k-points) and 46 s (bands at 115 k-points) on 16 vCPUs (AMD EPYC).", "PBEsol+U DFPT permittivity and Born charges with their ground state (34 atoms, 24 k-points, further k-points of its own for the field's response, spin-polarised): 2.4 min on 16 vCPUs (AMD EPYC).", "phonopy, phonon spectrum and thermal properties from given force constants (34 atoms): 16 s on 4 vCPUs (AMD EPYC).", "phonopy, phonon density of states from given force constants (34 atoms): 6 s on 4 vCPUs (AMD EPYC).", "phonopy, phonon dispersion from given force constants (34 atoms): 2 s on 4 vCPUs (AMD EPYC).", "Together these used 51 vCPU-hours."]}}